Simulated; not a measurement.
{"formula": "Y4Co4In", "space_group": "C2/m", "property": "altermagnetism and spin splitting", "method": {"name": "r²SCAN", "program": "dft", "known_error": "Its classing of a given order agreed with a second analysis for all 137 antiferromagnets in our tests, so it is as sure as the calculated order and structure."}, "notes": ["The remaining notes are on the crystal's structure and ground state.", "r²SCAN puts the magnetic metals Cr, Fe and Co too low in energy beside many of their compounds, so one that has been made can seem unstable, most of all where that element is among its competing phases.", "r²SCAN can give a metal moments that are too large, or that the real one lacks, and can choose the wrong order."], "structure": {"cell": {"a": 10.14, "b": 4.276, "c": 9.121, "beta": 111.47}, "sites": [["Y", "4i", 0.1096, 0, 0.3876], ["Y", "4i", 0.2463, 0, 0.8378], ["Co", "4i", 0.4137, 0, 0.3831], ["Co", "4i", 0.4605, 0, 0.1628], ["In", "2a", 0, 0, 0]], "relaxed_in": "r²SCAN", "starting_structure": "a guess, made by putting other elements into another crystal's structure, and relaxing or resizing it with learned potentials"}, "values": {"is_altermagnet": false, "largest_spin_moment_within_a_sphere_μB": 1.4}, "ground_state": {"method": "r²SCAN", "program": "dft", "energy_above_hull_meV_per_atom": 91, "magnetic_order": "antiferromagnetic"}, "notes_on_the_results": {"notes": ["In the calculated order, spins are parallel out to 4.28 Å, and opposed in all of the Co2–Co2 pairs at 4.73 Å and in all of the Co1–Co2 pairs at 4.79 Å. An element's sites are numbered as they come in the structure. The real crystal's pattern can be another.", "It isn't an altermagnet, since a translation takes one spin's atoms to the other's, which makes the two spins' bands the same at every k-point. None of the orders that were searched is one."]}}